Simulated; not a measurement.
{"formula": "Ag2Sn3Se4", "space_group": "C2/m", "property": "orbital make-up of the electronic states", "method": {"name": "r²SCAN+rVV10, with Löwdin's projections of the states", "program": "our DFT code", "known_error": "In our tests on 61 crystals, our DFT code and VASP agreed within 0.05 eV on a centre and 1 point on a share nine times in ten, but another choice of orbitals often changes a share by 10 to 60% of itself, and typically moves a centre by 0.1 eV, or by 0.3 for an early metal's d and 0.7 for a metal's p."}, "notes": ["Our DFT code projects the states on free atoms' orbitals, made orthogonal by Löwdin's method, and our own script averages over energy, so counts and shares are approximate.", "A shell's centre is the mean energy of the middle 80% of its filled states, over all its element's atoms, and its marks are the means around their 10% and 90% points. Its count includes its share of the bonds, so a formally empty shell has one too.", "Energies are from the valence-band top, and states are counted down to −12 eV, or −17 for Sn 5s, Sn 5p and Se 4p. A shell may have gaps between its marks, so its centre is a mean and needn't be a level. Weight in a distant band can pull a mark far out, and the centre too.", "The shares of the highest filled and the lowest empty state are means over any states that are degenerate with them. Those within 0.3 eV can differ, since a flatter band nearby can outweigh that state.", "The rest of the states lies in shells that aren't named, such as most elements' outer s, or in no orbital, as between the atoms. Most metals' empty p shells aren't projected on, so their neighbours' counts and shares take in part of that weight.", "These states are calculated without spin–orbit coupling, which would split Se 4p and Sn 5p.", "The remaining notes are on the crystal's structure and ground state.", "r²SCAN+rVV10 puts Cu's and Ag's filled d levels too high, so such a compound's gap is typically 0.6 to 1.1 eV too narrow, and can close."], "structure": {"cell": {"a": 13.814, "b": 4.287, "c": 9.488, "beta": 127.76}, "sites": [["Ag", "4i", 0.3123, 0, 0.6225], ["Sn", "2a", 0, 0, 0], ["Sn", "4i", 0.3775, 0, 0.2548], ["Se", "4i", 0.0627, 0, 0.3623], ["Se", "4i", 0.317, 0, 0.9146]], "relaxed_in": "r²SCAN+rVV10", "starting_structure": "a calculated one from the Alexandria database"}, "values": {"filled_shells": {"Ag 4d": {"electrons_per_atom": 9.8, "centre_eV": -4.21, "lower_mark_eV": -5.2, "upper_mark_eV": -2.5}, "Sn 5s": {"electrons_per_atom": 1.9, "centre_eV": -6.01, "lower_mark_eV": -8.7, "upper_mark_eV": -1.0}, "Sn 5p": {"electrons_per_atom": 1.7, "centre_eV": null, "lower_mark_eV": null, "upper_mark_eV": -1.3}, "Se 4p": {"electrons_per_atom": 4.6, "centre_eV": -3.1, "lower_mark_eV": -6.3, "upper_mark_eV": -0.9}}, "shares_within_0.3_eV_of_the_valence_band_top_percent": {"Se 4p": 59, "Sn 5s": 24, "Sn 5p": 8, "Ag 4d": 4, "the rest": 5}, "shares_within_0.3_eV_of_the_conduction_band_bottom_percent": {"Sn 5p": 56, "Se 4p": 13, "Sn 5s": 3, "Ag 4d": 1, "the rest": 27}, "shares_of_the_highest_filled_state_percent": {"Se 4p": 54, "Sn 5s": 23, "Sn 5p": 12, "Ag 4d": 1, "the rest": 11}, "shares_of_the_lowest_empty_state_percent": {"Sn 5p": 61, "Se 4p": 8, "Sn 5s": 3, "Ag 4d": 1, "the rest": 27}}, "ground_state": {"method": "r²SCAN+rVV10", "program": "our DFT code", "energy_above_hull_meV_per_atom": 73, "magnetic_order": "none"}, "notes_on_the_results": {"notes": ["Part of Sn 5p lies far down, among the s bands, which pull its lower mark down to −12.3 eV, and can pull its centre too, which comes out at −4.25 eV, so neither is given as a value."]}, "run_times": {"this_property": ["Our DFT code, r²SCAN+rVV10 single point with density of states (9 atoms, 8×8×8 k-mesh, 14×14×14 k-mesh for the density of states): 81 s on 16 vCPUs (AMD EPYC)."]}}